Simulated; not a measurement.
{"formula": "Sr2FeF6", "space_group": "P2_1/c", "property": "refractive index and optical absorption", "method": {"name": "r²SCAN+U by independent particles, moved to HSE06's gap, without excitons, local fields, phonons or spin–orbit coupling", "program": "dft", "known_error": "We have no test on magnets, and in our tests on 54 other crystals with direct gaps over 1.2 eV, it missed the refractive index measured below the gap by 3% on average."}, "notes": ["In a magnet one shift for all transitions is crude, and those within an ion's own shell, which colour many such crystals, are missing.", "The onsets share the error of HSE06's gap. In our tests on 44 magnetic insulators of 3d metals, HSE06 missed the measured gap, mostly an edge of absorption, by 0.7 eV on average, and was usually too wide.", "Coordinates of k are in the reciprocal axes of the conventional cell.", "The remaining notes are on the crystal's structure and ground state.", "In our tests on five chlorides and bromides, the gap in r²SCAN with a U was up to 1.5 eV too narrow. We have tested no fluoride, whose gap may be several eV too narrow.", "r²SCAN+U can choose the wrong magnetic order, or give one to a crystal that really has none."], "caution": "The crystal's structure or ground state is in some doubt; see the notes after the results.", "values": {"refractive_index_at_long_wavelengths": 1.49, "electronic_permittivity": 2.23, "refractive_index_at_589_nm": 1.5, "refractive_index_at_589_nm_by_polarisation": {"at 22° from c": 1.49, "at 55° from a": 1.51, "along b": 1.51}, "birefringence_at_long_wavelengths": 0.019, "birefringence_at_589_nm": 0.019, "abbe_number": 82, "onset_of_direct_absorption_at_1_per_μm_eV": 7.0, "onset_above_band_gap_eV": 2.69, "onset_of_direct_absorption_at_10_per_μm_eV": 8.32, "direct_absorption_at_589_nm_per_μm": 0, "efficiency_of_an_ideal_solar_cell_0.5_μm_thick_by_direct_absorption_percent": 0.0}, "structure": {"cell": {"a": 5.436, "b": 6.588, "c": 9.025, "beta": 123.25}, "sites": [["Sr", "4e", 0.2843, 0.1063, 0.7405], ["Fe", "2a", 0, 0, 0], ["F", "4e", 0.1201, 0.0453, 0.2475], ["F", "4e", 0.2008, 0.7077, 0.0641], ["F", "4e", 0.3727, 0.1516, 0.0519]], "relaxed_in": "r²SCAN+U (U = 2.5 eV on Fe)", "starting_structure": "a calculated one from the Alexandria database"}, "ground_state": {"method": "r²SCAN+U", "program": "dft", "energy_above_hull_meV_per_atom": 66, "magnetic_order": "ferromagnetic", "kind_of_order_is_decided_in_this_method": false}, "notes_on_the_results": {"notes": ["Every transition is moved up by 0.75 eV, which makes the least direct gap 4.31 eV, as in HSE06. That is also its band gap, to within 0.02 eV.", "The transition across r²SCAN+U's least direct gap, at a point near k = (0, 0.42, 0), is forbidden or nearly so: its Kane energy 2|p|²/m is under 0.01 eV. No transition at that point up to 3.0 eV higher has a mean Kane energy of 1 eV.", "Direct absorption that is under 1 per μm, but can still matter in a thick piece, begins at the least direct gap of 4.31 eV.", "Some polarisation reaches 1 per μm at 6.96 eV, and at 7.92 eV all of them do, a spread of 0.96 eV. The first polarisation lies nearly perpendicular to the bc plane and the last at 12° from c, 74° apart.", "Up to 11 eV, the mean ε₂, smoothed by 0.1 eV, has a peak of 1.1 at 9.3 eV.", "The remaining notes are on the crystal's structure and ground state.", "The magnetic order is undecided, since the lowest states are too close to rank with confidence."]}, "run_times": {"this_property": ["HSE06 single point with band energies (18 atoms, 24 k-points, bands at 7 k-points, spin-polarised): 50 s on 16 vCPUs (AMD EPYC).", "r²SCAN+U single point with independent-particle optics (18 atoms, 144 k-points, 36-point k-mesh for the optics, 169 bands, k·p interpolation between the k-points, spin-polarised): 55 s on 16 vCPUs (AMD EPYC).", "r²SCAN+U single point with independent-particle optics (18 atoms, 144 k-points, 1 k-point for the optics, 63 empty bands, spin-polarised): 73 s on 16 vCPUs (AMD EPYC).", "Together these used 47 vCPU-minutes."]}}